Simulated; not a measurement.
{"formula": "K3BiHg2O6", "space_group": "C2/m", "property": "relaxed structure and formation energy", "method": {"name": "r²SCAN", "program": "dft", "known_error": "On oxides and halides in our tests, it missed measured formation enthalpies by 0.07 eV per atom and volumes by 1% on average. Its competing phases and elements may have used any of our builds. Put on one zero, their energies agreed within 0.13 meV per atom in nine of ten, but about one magnetic run in fifty ended in another state."}, "notes": ["A learned potential took the relaxation's first steps, and DFT finished it. No distortion of lower symmetry was looked for, except any that an order of spins or orbitals brings, so the crystal may be unstable against one.", "The values with spin–orbit coupling rest on a further run, with no atom moved. All the others leave it out. In our tests on four compounds of Pb, formation energies lay 0.12 eV per atom below measured enthalpies on average without the coupling, and 0.03 below with it.", "The hull is built from a list of measured and predicted phases of these elements, in the same method. Most of those were relaxed by a learned potential and then loosely by DFT, which in a few left the potential's cell as it was.", "Without spin–orbit coupling, which lowers free atoms of Tl, Pb, Bi and Po, the cohesive energy is too high.", "A label such as K1 counts that element's sites, in the structure's order.", "The formation energy is relative to bcc K, rhombohedral Bi, solid Hg and O₂ molecules.", "Our list of phases has no other structure of this formula, so none was compared.", "The gap in r²SCAN is typically 20 to 30% too narrow, by our tests."], "values": {"formation_energy_eV_per_atom": -1.121, "energy_above_hull_meV_per_atom": 0, "cohesive_energy_eV_per_atom": 3.02, "band_gap_eV": 1.46, "gap_is_direct": false, "least_direct_gap_eV": 1.78, "density_g_per_cm3": 6.88, "volume_Å3_per_atom": 16.57, "magnetic_order": "none", "formation_energy_with_spin_orbit_eV_per_atom": -1.084, "band_gap_with_spin_orbit_eV": 1.47, "least_direct_gap_with_spin_orbit_eV": 1.78, "dimensions_of_bonding": 3, "is_polar": false, "nearest_neighbours_Å": {"Bi–O": 2.03, "Hg–O": 2.07, "K–O": 2.63}, "neighbours": {"K1": "6 O (2 at 2.68 and 4 at 2.74 Å) [KO₆ octahedron, angles 70 to 110°]", "K2": "6 O (2 at 2.63, 2 at 2.70 and 2 at 3.03 Å)", "Bi": "6 O (2 at 2.03 and 4 at 2.23 Å) [BiO₆ octahedron]", "Hg": "6 O (2 at 2.07, 2 at 2.75 and 2 at 2.83 Å, the nearest two 172° apart)", "O1": "1 Bi at 2.03 Å, 3 K (2 at 2.63 and 1 at 2.68 Å) and 2 Hg at 2.75 Å", "O2": "2 Hg at 2.07 and 2.83 Å, 1 Bi at 2.23 Å and 3 K (1 at 2.70, 1 at 2.74 and 1 at 3.03 Å)"}, "shortest_distances_of_other_pairs_Å": {"K–K": 3.34, "Bi–Hg": 3.4, "Hg–Hg": 3.43, "K–Hg": 3.52, "K–Bi": 3.68}, "lowest_mixture_of_other_formulas": [{"formula": "K2HgO2", "space_group": "I4/mmm", "share_of_atoms": 0.417, "formation_energy_eV_per_atom": -1.197, "structure_is_from": "the Materials Project"}, {"formula": "KBiO3", "space_group": "R-3", "share_of_atoms": 0.417, "formation_energy_eV_per_atom": -1.29, "structure_is_by_analogy": true}, {"formula": "HgO", "space_group": "Pnma", "share_of_atoms": 0.167, "formation_energy_eV_per_atom": -0.403, "structure_is_from": "the Materials Project"}], "energy_above_that_mixture_meV_per_atom": -17}, "structure": {"cell": {"a": 5.876, "b": 11.278, "c": 6.139, "beta": 102.24}, "sites": [["K", "2a", 0, 0, 0], ["K", "4g", 0, 0.3203, 0], ["Bi", "2d", 0, 0.5, 0.5], ["Hg", "4h", 0, 0.1522, 0.5], ["O", "4i", 0.3194, 0, 0.7474], ["O", "8j", 0.2377, 0.3606, 0.677]], "relaxed_in": "r²SCAN", "before_relaxation": {"source": "a guess, made by putting other elements into another crystal's structure, and relaxing or resizing it with learned potentials", "space_group": "C2/m", "cell": {"a": 5.879, "b": 11.325, "c": 6.141, "beta": 102.04}, "sites": [["K", "2a", 0, 0, 0], ["K", "4g", 0, 0.3215, 0], ["Bi", "2d", 0, 0.5, 0.5], ["Hg", "4h", 0, 0.1514, 0.5], ["O", "4i", 0.3162, 0, 0.7471], ["O", "8j", 0.2347, 0.362, 0.6764]]}}, "notes_on_the_results": {"notes": ["Through its 6 O, Bi shares edges with 6 Hg. Through its 6 O, Hg shares edges with 3 Bi and 3 Hg. That count leaves out K.", "The relaxed crystal is itself among the listed phases, one built by analogy with a form of K₃BiCd₂O₆.", "No moments survive from a start with parallel spins.", "The band gap is indirect, from a point near k = (0, 0.5, 0.5) to Γ. The least direct gap lies at a point near k = (0, 0.25, 0.01). Here k is in the reciprocal axes of the conventional cell."]}, "run_times": {"relaxation_and_ground_state": ["The learned potential PET-MAD, first guess at the structure, which DFT may not use (12 atoms): 9 s on 4 vCPUs (Intel Xeon).", "r²SCAN single point, 3 runs (12 atoms): from 9 s (36 k-points) to 19 s (200 k-points) on 4 vCPUs (Intel Xeon), summing to 45 s.", "r²SCAN relaxation (12 atoms, 45 k-points, 5 steps): 14 s on 4 vCPUs (Intel Xeon).", "r²SCAN single point with band energies (12 atoms, 45 k-points, bands at 95 k-points): 8 s on 16 vCPUs (Intel Xeon).", "r²SCAN single point with band energies, 2 runs (12 atoms, 45 k-points): 9 s (bands at 15 k-points) and 12 s (bands at 34 k-points) on 4 vCPUs (Intel Xeon).", "r²SCAN+SOC single point with band energies (12 atoms, 36 k-points, bands at 13 k-points): 15 s on 16 vCPUs (Intel Xeon).", "Together these used 12 vCPU-minutes."]}}